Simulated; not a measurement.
{"formula": "FeCo4", "space_group": "C2/m", "property": "magnetic ground state among collinear orders", "method": {"name": "r²SCAN", "program": "dft", "known_error": "On metals of V to Ni other than oxides and halides in our tests, it told rightly whether a magnet has a net moment or is an antiferromagnet in 82 of 96, made strong magnets' net moments 14% too large on average, and gave moments to 13 of 22 that have no magnetic order. Its competing phases and elements may have used any of our builds. Put on one zero, their energies agreed within 0.13 meV per atom in nine of ten, but about one magnetic run in fifty ended in another state."}, "notes": ["The moments are spins alone, and a site's is that within a sphere whose radius is about 0.4 of its atom's shortest bond.", "A label such as Co1 counts that element's sites, in the structure's order.", "Moments that are too large can reverse the polarisation's sign, as they do in iron.", "r²SCAN puts the magnetic metals Cr, Fe and Co too low in energy beside many of their compounds, so one that has been made can seem unstable, most of all where that element is among its competing phases.", "In our tests r²SCAN made most magnetic metals' net moments too large, a few by over half. A weak moment can be several times too large, and even a large one may not be real."], "caution": "Some of these results are doubtful; see the notes after them.", "values": {"magnetic_order": "ferromagnetic", "kind_of_order_is_decided_in_this_method": true, "net_moment_μB_per_formula_unit": 10.49, "magnetisation_T": 2.2, "site_moments_μB": {"Fe": 2.92, "Co1": 2.05, "Co2": 2.03}, "spin_polarisation_at_fermi_level_percent": -66, "list_of_orders": [{"order": "parallel spins", "energy_meV_per_magnetic_atom": 0}, {"order": "spins opposed in all of the Co1–Co1 pairs at 2.42 Å, none of the Co2–Fe pairs at 2.43 Å and none of the Co2–Co2 pairs at 2.44 Å", "energy_meV_per_magnetic_atom": 141}, {"order": "spins opposed in half of the Co1–Co1 pairs at 2.42 Å, half of the Co2–Fe pairs at 2.43 Å and none of the Co2–Co2 pairs at 2.44 Å", "energy_meV_per_magnetic_atom": 218}, {"order": "Co opposed to Fe (spins opposed in none of the Co1–Co1 pairs at 2.42 Å, all of the Co2–Fe pairs at 2.43 Å and none of the Co2–Co2 pairs at 2.44 Å)", "energy_meV_per_magnetic_atom": 288}]}, "measured": ["Measured on Fe0.2Co0.8 (alloy): saturation moment per atom 1.95 μB."], "structure": {"cell": {"a": 11.601, "b": 3.975, "c": 2.437, "beta": 98.12}, "sites": [["Fe", "2a", 0, 0, 0], ["Co", "4i", 0.2007, 0, 0.8078], ["Co", "4i", 0.4, 0, 0.6041]], "relaxed_in": "r²SCAN", "starting_structure": "a calculated one from the Alexandria database"}, "ground_state": {"method": "r²SCAN", "program": "dft", "energy_above_hull_meV_per_atom": 24}, "notes_on_the_results": {"notes": ["By their coarse meshes of k-points, the list's energies can be several meV off.", "The polarisation is averaged over about 0.1 eV, and is negative since it favours the minority spin.", "This is the lowest state found from 25 collinear starts. The list's distances and energies, per Fe or Co atom, are from rougher runs with fewer k-points, on the structure relaxed from parallel spins. With the two compared states relaxed and with the full k-points, the best other state lies 128 meV per Fe or Co atom higher. The list leaves out further states, from +247 up."]}}